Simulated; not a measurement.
{"title": "Selective deposition: Hf(NMe₂)₄ [tetrakis(dimethylamido)hafnium] on a layer of the inhibitor aniline on bare Ru(10-10)", "layer": {"each_molecule_binds_by": "aniline → C₆H₆N* + ½ H₂", "molecules_in_the_full_cell": 3, "molecules_per_nm2": 3.3, "note": "The layer is taken as given here, whether or not it would form and last at a process's temperature."}, "notation": "A star marks what is bound to the surface, and an inhibitor's group is written as its formula in square brackets.", "series": [{"series": "Selective deposition: Hf(NMe₂)₄ [tetrakis(dimethylamido)hafnium] on a layer of aniline on each surface", "what_changes": "the surface"}, {"series": "Selective deposition: each precursor on a layer of aniline on bare Ru(10-10)", "what_changes": "the precursor"}, {"series": "Selective deposition: Hf(NMe₂)₄ [tetrakis(dimethylamido)hafnium] on a layer of each inhibitor on bare Ru(10-10)", "what_changes": "the inhibitor"}], "method": {"slab": "The slab was cut from the bulk crystal, with 8 atomic layers. The lowest 4 are held at the bulk's places. Learned potentials proposed the layer's packing. For this record DFT relaxed all but the 32 held atoms of the slab's 103 (Ru₆₄C₁₈H₁₈N₃), in a periodic cell of 10.79 by 10.07 Å at 122° (0.92 nm²) that is 30 Å high. Those atoms and that height are the full layer's.", "dft": "Plane-wave PAW DFT, with a cutoff of 510 eV (around which the plane waves fade out), a 3×3 mesh of k-points centred on Γ, Gaussian smearing of 0.2 eV and a dipole correction. Each gas is one molecule in a box, at the same cutoff. Structures were converged on r²SCAN+rVV10's own forces, to 0.05 eV/Å, or at worst 0.1, unless a doubt says otherwise, by our optimiser, in which a learned potential only chooses the next point. Each energy is then a single point with a search for lower electronic states, magnetic ones included. The values in optB88-vdW and rev-vdW-DF2 are such single points on r²SCAN+rVV10's structures, and not those methods' own minima or saddles.", "search": "The structures were proposed by the potential PET-MAD (PET-MAD-S 1.6, learned from r²SCAN without spin), with D3(BJ) added. For binding, the whole precursor was dropped on the layer from up to 32 starts, and the lowest were briefly annealed with the layer. A reaction's own start counts as bound too, unless the potential's way in to it has a hump that would hinder it. A lower start behind such a hump is noted, or listed as a reaction if it binds by over 1.8 eV. Each search's energies count from the lowest, in DFT, of a few forms of the layer alone, among them any lower one that it had itself made. These reactions were searched, unless a note says otherwise: the sort that is fastest on the clean face and up to two others, at the roomiest places that the layer leaves, and the likeliest of a few sorts of attack on the inhibitor. For each, the precursor was lowered into the layer from up to 32 starts, held with its bonds half made, and annealed. The lowest structures were climbed to saddles, or scanned along those bonds. Where the top was low, the precursor was also drawn back out by stages, to look for a higher point on its way in. DFT then converged the best path's top and its products, but didn't follow the path between them. A saddle has a negative curvature in DFT along the reacting bonds, and may have soft unstable motions besides. Where none was reached, the top is a structure that springs held, without the springs' energy, which can lie above or below the true saddle. Where the way in has a top too, the values are for the one whose free energy at 500 K is estimated to be higher, and each rate takes whichever is higher by its own method and temperature. A second learned potential also annealed some of the best structures, and its structure is used where DFT found that clearly lower. A lower pose or path, or another reaction altogether, may exist.", "states": "All of these are r²SCAN+rVV10's, unless a key names another method. An atom's number is its place in the cell, and a bonded neighbour is any atom within about 1.3 times the sum of the covalent radii, which at a saddle can be a mere contact. Energies count from the surface before the step, with any arriving gas far away. Atoms' moments are Hirshfeld's. The dipole is the whole cell's, and is positive where its positive end is on top. The room above a site is the mean distance to the inhibitors' nearest heavy atom from points 1.5, 3 and 4.5 Å above it, each counted up to 6 Å. Positions are those of the precursor and the atoms that hold it, with the vacuum along +z.", "rates": "Rates are by transition-state theory, from each named method's energies on r²SCAN+rVV10's structures, with a value for each temperature. The spread is the range of the methods' logarithms. rev-vdW-DF2 and optB88-vdW are close kin, so their agreement shows little. Gases are ideal, with their translation, rigid rotation, symmetry number and spin. Estimated vibrations come from a rule of ours, which turns a gas's rigid motions into soft vibrations and is fitted to calculated ones, so their prefactors are only typical ones. On 919 calculated states, most of them outside that fit, it misses the free energy's thermal part by 12% on average (about 13-fold in a rate at 280 °C), and by far more with bulky ligands, so it's shifted to match a like calculated state where there is one. For a bulky precursor that is bonded or reacting on an insulator's layer, that shift instead comes from fits of ours to how tightly its structure is held, made on about 4,000 calculated states. With each face left out in turn, they miss those states' thermal part by 5% on average (about threefold in a rate at 250 °C). They're less sure in the most crowded states, and at a top that is no saddle. On a conductor's layer the same fits are used, and are less sure, since they were made on insulators. They're corrected there by half of their mean miss on the clean face, for that precursor or else for others. Every site is taken to cover 0.2 nm², to match the calculated one, to ignore its neighbours and to trap each molecule that strikes it while it's empty. Desorption follows from that by detailed balance. “At once” marks a constant over kT/h, about 10¹³ s⁻¹, where this theory fails and no spread is given. A reaction's rate is how fast an unreacted site is converted for good, if that were its only reaction. A product can fall back until its by-product leaves, or until a further step uses it up, which is assumed to take a second. Only the time that a site spends unreacted is counted, so a rate can exceed that step's. An H atom that splits off an arriving molecule on a metal is assumed not to return. The rate includes the wait for a molecule, so it can't exceed the collisions, and methods that all reach that limit may still differ on the barrier. Tunnelling, other conformers and a weakly bound molecule's free gliding are left out, so the spread isn't the whole error. These are single steps on an ideal face, and not rates of growth."}, "known_errors": ["This method's transition states missed our check against measurements: r²SCAN+rVV10 put 18 of 19, mostly of small molecules on silicon and metals, lower against the gas than experiments do, and was off by 0.38 eV on average (76% of their mean size, or 3.7 decades in a rate at 250 °C), and rev-vdW-DF2 by 0.30 eV (59%). A second check judged r²SCAN+rVV10's mean errors by pass marks that we fixed beforehand. Its measurements are mostly of small molecules, and its desorptions mostly of weakly bound ones, near 200 K. The 55 free-energy barriers to desorption from metals were 22% off, mostly too high, which passes, but is no better than guessing one value for all (rev-vdW-DF2 was 30% off, mostly too low, and misses). Without Au and Ag r²SCAN+rVV10's error is 32%, which would miss. The 31 on bare oxides and graphite were 18% off, which passes (rev-vdW-DF2 was 29% off, and misses). The 20 prefactors of desorption were 1.5 decades off, mostly too high, which only just passes, but is no better than guessing one value for all. The 16 free-energy barriers to a first reaction on metals were 26% off, mostly too low, which misses (rev-vdW-DF2 was 26% off, mostly too low, and misses). The 14 free-energy barriers to a layer's decomposition on metals were 51% off, mostly too high, which misses, and is no better than guessing one value for all (rev-vdW-DF2 was 50% off, and misses). The worst was four times too high, in a perfect layer that left its fragments no free site, and 3 more layers gave no value. The 10 chances that a precursor reacts at a collision were 4.2 decades off, too high in 8, which misses, and is no better than guessing one value for all (rev-vdW-DF2 was 4.0 decades off, too high in 8, and misses). About half of those references are our estimates from the dose that saturates a face, whereas the calculation is for its best site. The 12 chances that H₂ or CH₄ reacts at a collision with a metal were 1.6 decades off, too high in 12, which passes (rev-vdW-DF2 was 1.0 decades off, too high in 10, and passes). The 43 full layers' densities were 27% off, which misses. On metals the outcome was right for 42 of 43 molecules that react on heating, and 18 of 27 that leave whole, which misses. Another 5 of its slowest cases hadn't ended. No rate was checked for a precursor of Mo, Ru or Hf, on a native oxide, or for any precursor on a layer.", "The layer is one packing in a small periodic cell, on an ideal slab, and a missing molecule repeats in every cell. A real layer has a range of gaps, and boundaries and dirt, and can spread aside to make room. A co-reactant can also change it, as by hydrolysing a silane's remaining ligands. So these numbers don't say whether a real film grows. No barrier in a layer has been checked against a measurement.", "Forty cases on layers were searched again, from another seed and with twice the effort. In r²SCAN+rVV10, 76 bound states moved by 0.06 eV on average (5% of the binding), and three were lower by 0.2 to 0.9 eV. 126 reactions' tops moved by 0.15 eV (13% of their mean distance from the gas's level): 12 were lower by 0.2 to 1.3 eV, and 14 higher by 0.2 to 1.0. So the fastest rate at 250 °C moved over a hundredfold on 17 of 75 faces. Both searches share their potentials and their rules for sites, and can miss the same path.", "Outside the rates, energies are electronic ones, extrapolated to no smearing, with no zero-point, thermal or entropy terms and no spin–orbit coupling. They hold for this slab and coverage, and the slab's size wasn't varied for this case.", "These are calculated steps on ideal slabs, and no forecast of whether or where a film grows, even where the methods agree. A rule that we built on such steps called 22 of 50 published cases of selective deposition rightly (44%), where always saying “no selectivity” gets 25."], "doubts": ["Some of these results are doubtful; see the notes after them."], "on_the_full_layer": {"the_layer_alone": {"room_above_the_roomiest_site_Å": 2.2, "moments_muB": {"cell": -0.03}, "work_function_eV": 3.46, "cell's_moment_by_method_muB": {"r²SCAN+rVV10": 0.0, "rev-vdW-DF2": 0.0, "optB88-vdW": 0.0}, "dipole_e_Å": 0.72}, "binding": {"doubts": ["Some of these results are doubtful; see the notes after them."], "value": {"quantity": "adsorption energy of the whole precursor, which is negative where it binds", "eV": {"r²SCAN+rVV10": -1.01, "optB88-vdW": -1.23, "rev-vdW-DF2": -0.87}, "agreement": "The slab's 3 methods with dispersion agree on the sign, and span 0.36 eV, or 36% of r²SCAN+rVV10's value."}, "held_by": "no bond or hydrogen bond, going by distances", "shortest_distances_Å": {"its H to an inhibitor's C": 2.57}, "height_of_its_Hf_above_the_undisturbed_layer's_highest_heavy_atom_Å": 1.7, "bader_charge_of_the_bound_molecule_e": -0.01, "notes": ["In optB88-vdW the atoms' moments differ much from r²SCAN+rVV10's in the bound precursor and the layer alone.", "In rev-vdW-DF2 the atoms' moments differ much from r²SCAN+rVV10's in the bound precursor and the layer alone."], "notes_on_the_results": {"doubts": ["The bound precursor comes within 2.8 Å of its periodic image, so its energy includes that contact."]}}, "reactions": [{"sort": "scission of one of its C–H bonds", "equation": "Hf(NMe₂)₄ → C₈H₂₃HfN₄* + H*, by C–H scission", "outcome": "DFT converged a saddle.", "doubts": ["Some of these results are doubtful; see the notes after them."], "values": [{"quantity": "energy of the saddle, from the layer and the gas apart", "eV": {"r²SCAN+rVV10": 0.83, "optB88-vdW": 0.72, "rev-vdW-DF2": 1.09}, "agreement": "The slab's 3 methods with dispersion agree on the sign, and span 0.37 eV, or 45% of r²SCAN+rVV10's value."}, {"quantity": "barrier, from the bound precursor to the saddle", "eV": {"r²SCAN+rVV10": 1.84, "optB88-vdW": 1.95, "rev-vdW-DF2": 1.96}, "agreement": "The slab's 3 methods with dispersion span 0.12 eV, or 7% of r²SCAN+rVV10's value."}, {"quantity": "that top less the same reaction's on the clean face, each from its own reactants apart, in its own cell and at its own best site, which needn't be the same one", "eV": {"r²SCAN+rVV10": 5.17, "optB88-vdW": 4.53, "rev-vdW-DF2": 4.93}, "agreement": "The slab's 3 methods with dispersion agree on the sign, and span 0.64 eV, or 12% of r²SCAN+rVV10's value."}, {"quantity": "reaction energy with all the products on the surface, from the layer and the gas apart", "eV": {"r²SCAN+rVV10": -0.15, "optB88-vdW": -0.48, "rev-vdW-DF2": 0.08}, "agreement": "The slab's 3 methods with dispersion disagree on the sign, and span 0.56 eV, or 373% of r²SCAN+rVV10's value."}], "notes": ["In optB88-vdW the atoms' moments differ much from r²SCAN+rVV10's in the reaction's top, the products on the surface and the layer alone.", "In rev-vdW-DF2 the atoms' moments differ much from r²SCAN+rVV10's in the reaction's top, the products on the surface and the layer alone."], "states": [{"state": "the reaction's top", "energy_eV": 0.83, "lengths_Å": {"C105–H109": 1.66, "H109–Ru50": 2.74, "C105–Ru61": 3.25}, "height_of_its_Hf_above_the_undisturbed_layer's_highest_heavy_atom_Å": -0.1, "bonded_neighbours_Å": {"Ru50": "10 Ru at 2.56 to 2.68", "Ru61": "H109 1.80, 8 Ru at 2.56 to 2.67", "C105": "H108 1.08, H110 1.08, N106 1.32", "H109": "Ru61 1.80"}, "bader_charges_e": {"Ru50": 0.07, "Ru61": 0.03, "C105": 0.63, "H109": -0.18}, "moments_muB": {"cell": -0.15, "Ru50": -0.03, "Ru61": -0.07, "C105": 0.0, "H109": 0.0}, "work_function_eV": 3.37, "dipole_e_Å": 0.77}, {"state": "the products on the surface", "energy_eV": -0.15, "lengths_Å": {"C105–H109": 3.9, "H109–Ru50": 3.44, "C105–Ru61": 4.43}, "height_of_its_Hf_above_the_undisturbed_layer's_highest_heavy_atom_Å": 0.3, "bonded_neighbours_Å": {"Ru50": "10 Ru at 2.59 to 2.76", "Ru61": "H109 1.84, N91 2.20, 8 Ru at 2.58 to 2.73", "C105": "H110 1.09, H108 1.09, N106 1.27", "H109": "Ru61 1.84, Ru63 1.87, Ru55 2.00"}, "bader_charges_e": {"Ru50": 0.05, "Ru61": 0.19, "C105": 0.76, "H109": -0.29}, "moments_muB": {"cell": 0.18, "Ru50": -0.02, "Ru61": -0.04, "C105": 0.0, "H109": 0.0}, "work_function_eV": 3.03, "dipole_e_Å": 0.94}], "notes_on_the_results": {"doubts": ["Its saddle wasn't followed down to the reactants and the products.", "The search moved inhibitors by up to 2.2 Å across the face, and the energies include that. No barrier to those moves was calculated, so the layer may block more than this shows."]}}, {"sort": "scission of its Hf–NMe₂ bond", "equation": "Hf(NMe₂)₄ → Hf(NMe₂)₃* + NMe₂*", "outcome": "DFT converged a saddle, which in the learned potential leads from the whole precursor to the products.", "doubts": ["Some of these results are doubtful; see the notes after them."], "values": [{"quantity": "energy of the saddle, from the layer and the gas apart", "eV": {"r²SCAN+rVV10": 1.79, "optB88-vdW": 1.72, "rev-vdW-DF2": 2.08}, "agreement": "The slab's 3 methods with dispersion agree on the sign, and span 0.36 eV, or 20% of r²SCAN+rVV10's value."}, {"quantity": "barrier, from the bound precursor to the saddle", "eV": {"r²SCAN+rVV10": 2.8, "optB88-vdW": 2.95, "rev-vdW-DF2": 2.95}, "agreement": "The slab's 3 methods with dispersion span 0.15 eV, or 5% of r²SCAN+rVV10's value."}, {"quantity": "that top less the same reaction's on the clean face, each from its own reactants apart, in its own cell and at its own best site, which needn't be the same one", "eV": {"r²SCAN+rVV10": 5.8, "optB88-vdW": 5.22, "rev-vdW-DF2": 5.58}, "agreement": "The slab's 3 methods with dispersion agree on the sign, and span 0.58 eV, or 10% of r²SCAN+rVV10's value."}, {"quantity": "reaction energy with all the products on the surface, from the layer and the gas apart", "eV": {"r²SCAN+rVV10": 1.32, "optB88-vdW": 0.98, "rev-vdW-DF2": 1.45}, "agreement": "The slab's 3 methods with dispersion agree on the sign, and span 0.47 eV, or 36% of r²SCAN+rVV10's value."}], "notes": ["In optB88-vdW the atoms' moments differ much from r²SCAN+rVV10's in the reaction's top, the products on the surface and the layer alone.", "In rev-vdW-DF2 the atoms' moments differ much from r²SCAN+rVV10's in the reaction's top, the products on the surface and the layer alone."], "states": [{"state": "the reaction's top", "energy_eV": 1.79, "lengths_Å": {"Hf104–N115": 2.97, "Hf104–Ru63": 4.19, "N115–Ru61": 2.07}, "height_of_its_Hf_above_the_undisturbed_layer's_highest_heavy_atom_Å": -0.7, "bonded_neighbours_Å": {"Ru61": "N115 2.07, 8 Ru at 2.56 to 2.70", "Ru63": "N65 2.20, C84 2.49, 8 Ru at 2.56 to 2.76", "Hf104": "N124 2.03, N106 2.03, N133 2.04, N65 2.28, H118 2.31", "N115": "C114 1.44, C116 1.44, Ru61 2.07"}, "bader_charges_e": {"Ru61": 0.22, "Ru63": 0.22, "Hf104": 2.41, "N115": -1.15}, "moments_muB": {"cell": -0.22, "Ru61": -0.07, "Ru63": 0.01, "Hf104": 0.0, "N115": -0.01}, "work_function_eV": 3.23, "dipole_e_Å": 0.84}, {"state": "the products on the surface", "energy_eV": 1.32, "lengths_Å": {"Hf104–N115": 4.17, "Hf104–Ru63": 5.25, "N115–Ru61": 2.01}, "height_of_its_Hf_above_the_undisturbed_layer's_highest_heavy_atom_Å": 0.3, "bonded_neighbours_Å": {"Ru61": "N115 2.01, 8 Ru at 2.55 to 2.71", "Ru63": "C84 2.46, 8 Ru at 2.58 to 2.74", "Hf104": "N124 2.01, N106 2.03, N133 2.04, N65 2.11", "N115": "C116 1.44, C114 1.45, Ru61 2.01"}, "bader_charges_e": {"Ru61": 0.25, "Ru63": 0.1, "Hf104": 2.4, "N115": -1.09}, "moments_muB": {"cell": -0.14, "Ru61": -0.08, "Ru63": 0.08, "Hf104": 0.0, "N115": -0.01}, "work_function_eV": 3.22, "dipole_e_Å": 0.85}], "notes_on_the_results": {"doubts": ["The search moved inhibitors by up to 2.6 Å across the face, and the energies include that. No barrier to those moves was calculated, so the layer may block more than this shows."]}}, {"sort": "an attack at the inhibitor's own N–H", "equation": "[C₆H₅N]H* + Hf(NMe₂)₄ → [C₆H₅N]Hf(NMe₂)₃* + HNMe₂"}], "rates": {"celsius": [150, 250, 350], "gas_pressure_Pa": 10, "log10_collisions_with_a_site_per_second": [4.1, 4.1, 4.0], "the_whole_molecule": {"vibrations": "estimated", "entropy_of_adsorption_J_per_mol_K_at_250_C_and_1_bar": -215, "desorption": {"log10_prefactor_per_second_at_250_C": 19.1, "arrhenius_activation_energy_eV_at_250_C": {"r²SCAN+rVV10": 0.9, "rev-vdW-DF2": 0.76, "optB88-vdW": 1.12}, "log10_rate_constant_per_second": {"r²SCAN+rVV10": [8.4, 10.4, 11.8], "rev-vdW-DF2": [10.1, 11.8, 13.0], "optB88-vdW": [5.7, 8.3, 10.0], "spread": [4.4, 3.5, 3.0]}}, "log10_share_of_sites_taken_if_it_did_not_react": {"r²SCAN+rVV10": [-4.2, -6.3, -7.8], "rev-vdW-DF2": [-5.9, -7.7, -8.9], "optB88-vdW": [-1.6, -4.2, -6.0], "spread": [4.3, 3.5, 2.9]}}, "reactions": [{"equation": "Hf(NMe₂)₄ → C₈H₂₃HfN₄* + H*, by C–H scission", "note": "By r²SCAN+rVV10 at 250 °C its H could return within a second, so its rate holds only if that H is carried off.", "vibrations": "estimated", "over_its_transition_state_from_the_bound_molecule": {"log10_prefactor_per_second_at_250_C": 9.7, "log10_rate_constant_per_second": {"r²SCAN+rVV10": [-10.1, -6.3, -3.8], "rev-vdW-DF2": [-11.5, -7.5, -4.7], "optB88-vdW": [-11.5, -7.4, -4.7], "spread": [1.4, 1.2, 0.9]}}, "log10_rate_per_site_per_second_if_it_were_the_only_reaction": {"r²SCAN+rVV10": [-14.4, -12.7, -11.5], "rev-vdW-DF2": [-17.5, -15.2, -13.6], "optB88-vdW": [-13.1, -11.7, -10.7], "spread": [4.4, 3.5, 2.9]}}, {"equation": "Hf(NMe₂)₄ → Hf(NMe₂)₃* + NMe₂*", "note": "By r²SCAN+rVV10 at 150 °C its product mostly falls back, so its rate rests on the assumed further step, and would be higher if that is quicker.", "vibrations": "estimated", "over_its_transition_state_from_the_bound_molecule": {"log10_prefactor_per_second_at_250_C": 8.0, "log10_rate_constant_per_second": {"r²SCAN+rVV10": [-24.4, -18.2, -14.0], "rev-vdW-DF2": [-26.2, -19.7, -15.2], "optB88-vdW": [-26.2, -19.6, -15.2], "spread": [1.8, 1.5, 1.2]}}, "log10_rate_per_site_per_second_if_it_were_the_only_reaction": {"r²SCAN+rVV10": [-33.5, -30.6, -28.7], "rev-vdW-DF2": [-35.1, -31.9, -29.7], "optB88-vdW": [-29.5, -27.3, -25.9], "spread": [5.6, 4.6, 3.8]}}, {"equation": "[C₆H₅N]H* + Hf(NMe₂)₄ → [C₆H₅N]Hf(NMe₂)₃* + HNMe₂, where the inhibitor's group is in square brackets", "vibrations": "estimated", "over_its_transition_state_from_the_bound_molecule": {"log10_prefactor_per_second_at_250_C": 10.3, "arrhenius_activation_energy_eV_at_250_C": {"r²SCAN+rVV10": 1.44, "rev-vdW-DF2": 1.42, "optB88-vdW": 1.36}, "log10_rate_constant_per_second": {"r²SCAN+rVV10": [-6.9, -3.6, -1.4], "rev-vdW-DF2": [-6.6, -3.4, -1.2], "optB88-vdW": [-5.9, -2.8, -0.7], "spread": [1.0, 0.8, 0.7]}}, "log10_reverse_rate_constant_per_second": {"r²SCAN+rVV10": [7.6, 8.8, 9.7], "rev-vdW-DF2": [8.7, 9.8, 10.5], "optB88-vdW": [8.2, 9.3, 10.1], "spread": [1.1, 1.0, 0.8]}, "log10_chance_that_a_colliding_molecule_reacts_before_it_leaves": {"r²SCAN+rVV10": [-15.3, -14.1, -13.2], "rev-vdW-DF2": [-16.7, -15.2, -14.1], "optB88-vdW": [-11.6, -11.1, -10.7], "spread": [5.1, 4.1, 3.4]}, "log10_rate_per_site_per_second_if_it_were_the_only_reaction": {"r²SCAN+rVV10": [-11.1, -10.0, -9.2], "rev-vdW-DF2": [-12.5, -11.1, -10.1], "optB88-vdW": [-7.5, -7.0, -6.7], "spread": [5.0, 4.1, 3.4]}}]}}, "on_the_layer_with_one_molecule_missing": {"the_layer_alone": {"room_above_the_roomiest_site_Å": 3.2, "moments_muB": {"cell": -0.08}, "work_function_eV": 3.55, "cell's_moment_by_method_muB": {"r²SCAN+rVV10": 0.1, "rev-vdW-DF2": 0.0, "optB88-vdW": 0.0}, "dipole_e_Å": 0.67}, "binding": {"doubts": ["Some of these results are doubtful; see the notes after them."], "value": {"quantity": "adsorption energy of the whole precursor, which is negative where it binds", "eV": {"r²SCAN+rVV10": -1.34, "optB88-vdW": -1.44, "rev-vdW-DF2": -1.1}, "agreement": "The slab's 3 methods with dispersion agree on the sign, and span 0.34 eV, or 25% of r²SCAN+rVV10's value."}, "held_by": "hydrogen bonding of its N to an inhibitor's H", "shortest_distances_Å": {"its N to an inhibitor's H": 2.39}, "height_of_its_Hf_above_the_undisturbed_layer's_highest_heavy_atom_Å": 3.0, "bader_charge_of_the_bound_molecule_e": 0.04, "notes": ["In optB88-vdW the atoms' moments differ much from r²SCAN+rVV10's in the bound precursor and the layer alone.", "In rev-vdW-DF2 the atoms' moments differ much from r²SCAN+rVV10's in the bound precursor and the layer alone."], "notes_on_the_results": {"doubts": ["The bound precursor comes within 2.7 Å of its periodic image, so its energy includes that contact."]}}, "reactions": [{"sort": "scission of one of its C–H bonds", "equation": "Hf(NMe₂)₄ → C₈H₂₃HfN₄* + H*, by C–H scission", "outcome": "DFT converged a saddle, which in the learned potential leads from the whole precursor to the products. On the way in between the inhibitors, the potential found no hump that lay above both its own top of the reaction and a level 1.1 eV under the gas.", "values": [{"quantity": "energy of the saddle, from the layer and the gas apart", "eV": {"r²SCAN+rVV10": -0.76, "optB88-vdW": -0.55, "rev-vdW-DF2": -0.31}, "agreement": "The slab's 3 methods with dispersion agree on the sign, and span 0.45 eV, or 59% of r²SCAN+rVV10's value."}, {"quantity": "barrier, from the bound precursor to the saddle", "eV": {"r²SCAN+rVV10": 0.58, "optB88-vdW": 0.89, "rev-vdW-DF2": 0.8}, "agreement": "The slab's 3 methods with dispersion span 0.31 eV, or 53% of r²SCAN+rVV10's value."}, {"quantity": "that top less the same reaction's on the clean face, each from its own reactants apart, in its own cell and at its own best site, which needn't be the same one", "eV": {"r²SCAN+rVV10": 3.59, "optB88-vdW": 3.26, "rev-vdW-DF2": 3.54}, "agreement": "The slab's 3 methods with dispersion agree on the sign, and span 0.33 eV, or 9% of r²SCAN+rVV10's value."}, {"quantity": "reaction energy with all the products on the surface, from the layer and the gas apart", "eV": {"r²SCAN+rVV10": -1.5, "optB88-vdW": -1.17, "rev-vdW-DF2": -1.0}, "agreement": "The slab's 3 methods with dispersion agree on the sign, and span 0.50 eV, or 33% of r²SCAN+rVV10's value."}], "notes": ["In optB88-vdW the atoms' moments differ much from r²SCAN+rVV10's in the reaction's top, the products on the surface and the layer alone.", "In rev-vdW-DF2 the atoms' moments differ much from r²SCAN+rVV10's in the reaction's top, the products on the surface and the layer alone."], "states": [{"state": "the reaction's top", "energy_eV": -0.76, "lengths_Å": {"C92–H95": 1.18, "H95–Ru56": 2.61, "C92–Ru61": 2.38}, "height_of_its_Hf_above_the_undisturbed_layer's_highest_heavy_atom_Å": 1.8, "bonded_neighbours_Å": {"Ru56": "10 Ru at 2.59 to 2.71", "Ru61": "H95 1.88, N93 2.24, C92 2.38, 8 Ru at 2.62 to 2.80", "C92": "H96 1.09, H97 1.11, H95 1.18, N93 1.44, Ru61 2.38, Hf91 2.77", "H95": "C92 1.18, Ru61 1.88"}, "bader_charges_e": {"Ru56": 0.01, "Ru61": 0.14, "C92": 0.27, "H95": 0.01}, "moments_muB": {"cell": 0.29, "Ru56": -0.01, "Ru61": 0.0, "C92": 0.0, "H95": 0.0}, "work_function_eV": 3.04, "dipole_e_Å": 0.94}, {"state": "the products on the surface", "energy_eV": -1.5, "lengths_Å": {"C92–H95": 2.25, "H95–Ru56": 1.97, "C92–Ru61": 2.08}, "height_of_its_Hf_above_the_undisturbed_layer's_highest_heavy_atom_Å": 1.7, "bonded_neighbours_Å": {"Ru56": "H95 1.97, 10 Ru at 2.60 to 2.74", "Ru61": "C92 2.08, N93 2.26, 8 Ru at 2.63 to 2.75", "C92": "H96 1.09, H97 1.10, N93 1.40, Ru61 2.08, Hf91 2.79", "H95": "Ru64 1.74, Ru50 1.80, Ru56 1.97"}, "bader_charges_e": {"Ru56": 0.08, "Ru61": 0.19, "C92": 0.24, "H95": -0.21}, "moments_muB": {"cell": 0.14, "Ru56": -0.01, "Ru61": -0.01, "C92": 0.0, "H95": 0.0}, "work_function_eV": 3.09, "dipole_e_Å": 0.91}], "positions_Å": {"the reaction's top": "Ru56 4.03 1.04 12.96; Ru61 5.34 -1.04 13.88; N65 7.75 -2.05 15.63; Hf91 6.74 -1.55 17.70; C92 5.28 0.06 15.99; N93 5.09 -1.36 16.08; C94 3.71 -1.72 16.40; H95 5.62 0.49 14.94; H96 4.40 0.64 16.22; H97 6.13 0.45 16.60; H98 3.01 -0.98 15.97; H99 3.52 -1.76 17.48; H100 3.47 -2.68 15.96; C101 8.29 0.96 18.81; N102 8.33 -0.38 18.25; C103 9.70 -0.83 18.14; H104 8.84 1.68 18.19; H105 7.26 1.31 18.90; H106 8.74 0.99 19.82; H107 9.76 -1.83 17.71; H108 10.19 -0.87 19.13; H109 10.31 -0.16 17.51; C110 4.30 0.27 19.05; N111 5.41 -0.66 19.00; C112 5.87 -0.88 20.37; H113 3.84 0.41 18.07; H114 4.61 1.26 19.41; H115 3.51 -0.08 19.73; H116 6.73 -1.55 20.40; H117 6.17 0.06 20.85; H118 5.07 -1.32 20.99; C119 5.74 -4.02 19.15; N120 6.91 -3.39 18.56; C121 8.11 -4.12 18.91; H122 4.84 -3.45 18.94; H123 5.60 -5.04 18.76; H124 5.84 -4.09 20.25; H125 8.99 -3.70 18.41; H126 8.29 -4.10 19.99; H127 8.05 -5.17 18.60"}}], "not_searched": ["No further reaction was searched, since in the learned potential the precursor reacts freely with the face itself."], "rates": {"celsius": [150, 250, 350], "gas_pressure_Pa": 10, "log10_collisions_with_a_site_per_second": [4.1, 4.1, 4.0], "the_whole_molecule": {"vibrations": "estimated", "entropy_of_adsorption_J_per_mol_K_at_250_C_and_1_bar": -215, "desorption": {"log10_prefactor_per_second_at_250_C": 19.1, "arrhenius_activation_energy_eV_at_250_C": {"r²SCAN+rVV10": 1.22, "rev-vdW-DF2": 0.99, "optB88-vdW": 1.33}, "log10_rate_constant_per_second": {"r²SCAN+rVV10": [4.5, 7.3, 9.2], "rev-vdW-DF2": [7.3, 9.6, 11.1], "optB88-vdW": [3.3, 6.3, 8.4], "spread": [4.0, 3.3, 2.7]}}, "log10_share_of_sites_taken_if_it_did_not_react": {"r²SCAN+rVV10": [-0.5, -3.2, -5.1], "rev-vdW-DF2": [-3.1, -5.5, -7.0], "optB88-vdW": [-0.1, -2.2, -4.3], "spread": [3.0, 3.3, 2.7]}}, "reactions": [{"equation": "Hf(NMe₂)₄ → C₈H₂₃HfN₄* + H*, by C–H scission", "note": "By r²SCAN+rVV10 at 150 °C its H could return within a second, so its rate holds only if that H is carried off.", "vibrations": "estimated", "over_its_transition_state_from_the_bound_molecule": {"log10_prefactor_per_second_at_250_C": 8.6, "arrhenius_activation_energy_eV_at_250_C": {"r²SCAN+rVV10": 0.52, "rev-vdW-DF2": 0.74, "optB88-vdW": 0.84}, "log10_rate_constant_per_second": {"r²SCAN+rVV10": [2.4, 3.6, 4.4], "rev-vdW-DF2": [-0.1, 1.5, 2.7], "optB88-vdW": [-1.3, 0.6, 1.9], "spread": [3.7, 3.0, 2.5]}}, "log10_reverse_rate_constant_per_second": {"r²SCAN+rVV10": [2.5, 4.4, 5.8], "rev-vdW-DF2": [3.1, 5.0, 6.2], "optB88-vdW": [3.9, 5.6, 6.7], "spread": [1.4, 1.2, 0.9]}, "log10_chance_that_a_colliding_molecule_reacts_before_it_leaves": {"r²SCAN+rVV10": [-2.1, -3.7, -4.8], "rev-vdW-DF2": [-7.4, -8.0, -8.4], "optB88-vdW": [-4.6, -5.7, -6.5], "spread": [5.3, 4.3, 3.6]}, "log10_rate_per_site_per_second": {"r²SCAN+rVV10": [1.9, 0.4, -0.7], "rev-vdW-DF2": [-3.3, -3.9, -4.3], "optB88-vdW": [-1.3, -1.6, -2.4], "spread": [5.2, 4.3, 3.6]}}]}}, "notes_on_the_results": {"doubts": ["In r²SCAN+rVV10 this slab is slightly lower with weak magnetic moments, which are probably an artefact of the functional."]}, "run_times": ["annealing of the layer with the learned potential PET-MAD and D3(BJ), 2 runs (90 to 103 atoms): 219 to 256 s each on 16 vCPUs (AMD EPYC, Intel Xeon).", "search for the precursor's poses on the layer with the learned potential PET-MAD and D3(BJ), 2 runs (127 to 140 atoms): 833 to 1,002 s each on 16 vCPUs (AMD EPYC).", "search for the precursor's reaction in the layer with the learned potential PET-MAD and D3(BJ), 4 runs (127 to 140 atoms): 1,490 to 3,361 s each on 16 vCPUs (AMD EPYC, Intel Xeon).", "r²SCAN+rVV10 relaxation of a molecule in the DFT code, with the learned potential PET-MAD choosing the steps (37 atoms): 169 s on 16 vCPUs (AMD EPYC).", "r²SCAN+rVV10 single point of a molecule in the DFT code, with a search for lower electronic states (37 atoms): 47 s on 16 vCPUs (AMD EPYC).", "r²SCAN+rVV10 relaxation, with the learned potential PET-MAD choosing the steps, 15 runs (103 to 140 atoms): 529 to 2,424 s each on 32 vCPUs (AMD EPYC, Intel Xeon).", "anneals by molecular dynamics, and relaxations with a learned potential, and not DFT, 9 runs (127 to 140 atoms): 51 to 168 s each on one shared H100.", "r²SCAN+rVV10 single point, with a search for lower electronic states, 13 runs (90 to 140 atoms): 803 to 2,216 s each on 32 vCPUs (AMD EPYC, Intel Xeon).", "r²SCAN+rVV10 search for a saddle in the DFT code, with the learned potential PET-MAD choosing the steps, 5 runs (127 to 140 atoms): 1,012 to 2,637 s each on 32 vCPUs (AMD EPYC, Intel Xeon).", "r²SCAN+rVV10 relaxation of a molecule in the DFT code, with the learned potential PET-MAD choosing the steps (10 atoms): 28 s on 8 vCPUs (AMD EPYC).", "r²SCAN+rVV10 single point of a molecule in the DFT code, with a search for lower electronic states (10 atoms): 24 s on 8 vCPUs (AMD EPYC).", "rev-vdW-DF2 single point, with a search for lower electronic states, 13 runs (90 to 140 atoms): 166 to 583 s each on 32 vCPUs (AMD EPYC, Intel Xeon).", "optB88-vdW single point, with a search for lower electronic states, 13 runs (90 to 140 atoms): 180 to 475 s each on 32 vCPUs (AMD EPYC, Intel Xeon).", "rev-vdW-DF2 single point of a molecule in the DFT code, with a search for lower electronic states (37 atoms): 23 s on 16 vCPUs (AMD EPYC).", "optB88-vdW single point of a molecule in the DFT code, with a search for lower electronic states (37 atoms): 24 s on 16 vCPUs (AMD EPYC).", "rev-vdW-DF2 single point of a molecule in the DFT code, with a search for lower electronic states (10 atoms): 25 s on 8 vCPUs (Intel Xeon).", "optB88-vdW single point of a molecule in the DFT code, with a search for lower electronic states (10 atoms): 25 s on 8 vCPUs (Intel Xeon).", "r²SCAN+rVV10 relaxation, with the learned potential PET-MAD choosing the steps (90 atoms): 791 s on 16 vCPUs (Intel Xeon)."]}